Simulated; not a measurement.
{"formula": "Pt5Cu7", "space_group": "P2", "property": "plasma frequency and Fermi velocity", "method": {"name": "r²SCAN", "program": "The DFT code and BoltzTraP2 26.3.1", "known_error": "In our tests on 28 metals, its plasma frequencies missed the measured ones by 13% in the median and were mostly too high, most of all in the magnets Fe and FeSn, at 1.7 and 2.6 times the measured."}, "notes": ["BoltzTraP2 interpolated the bands from 977 irreducible k-points. The sums over the Fermi surface are at 300 K, without spin–orbit coupling. The plasma frequency is Drude's, unscreened. All electrons are taken to have one mean free path λ, which isn't calculated. Correlations that make electrons heavier are left out."], "structure": {"cell": {"a": 4.569, "b": 8, "c": 4.634, "beta": 110.05}, "sites": [["Pt", "1a", 0, 0, 0], ["Pt", "1a", 0, 0.3426, 0], ["Pt", "1b", 0, 0.1714, 0.5], ["Pt", "1b", 0, 0.5169, 0.5], ["Pt", "1c", 0.5, 0.8272, 0], ["Cu", "1a", 0, 0.6709, 0], ["Cu", "1b", 0, 0.8382, 0.5], ["Cu", "1c", 0.5, 0.1694, 0], ["Cu", "1c", 0.5, 0.5047, 0], ["Cu", "1d", 0.5, 0.0008, 0.5], ["Cu", "1d", 0.5, 0.3426, 0.5], ["Cu", "1d", 0.5, 0.6727, 0.5]], "relaxed_in": "r²SCAN", "starting_structure": "a calculated one from the Alexandria database"}, "values": {"plasma_frequency_eV": 4.5, "rms_fermi_velocity_1e5_m_per_s": 5.21, "resistivity_times_mean_free_path_1e-16_ohm_m2": 13.9, "lowest_plasma_frequency_eV": 3.57, "highest_plasma_frequency_eV": 5.79, "resistivity_times_mean_free_path_along_best_axis_1e-16_ohm_m2": 9.06, "resistivity_times_mean_free_path_along_worst_axis_1e-16_ohm_m2": 20.8}, "ground_state": {"method": "r²SCAN", "program": "dft", "energy_above_hull_meV_per_atom": 22, "magnetic_order": "none"}, "notes_on_the_results": {"notes": ["The plasma frequency is 5.79 eV along b, 3.82 at 3° from a and 3.57 at 3° from the normal to the ab plane, with a root mean square of 4.50. On their own k-mesh, these sums have 0.38 states per eV and atom at the Fermi level.", "The resistivity times λ is 9.06 × 10⁻¹⁶ Ω m² along b, 17.4 at 7° from a and 20.8 at 7° from the normal to the ab plane, with a harmonic mean of 13.9."]}, "run_times": {"this_property": ["r²SCAN single point with band energies, 6 runs (12 atoms, 288 k-points): from 28 s (bands at 148 k-points) to 69 s (bands at 489 k-points) on 16 vCPUs (Intel Xeon), summing to 5.5 min.", "BoltzTraP2, band interpolation and Boltzmann transport, 3 runs (12 atoms): from 7 s (8 bands, 148 irreducible k-points) to 13 s (9 bands, 977 irreducible k-points) on 4 vCPUs (AMD EPYC), summing to 31 s.", "Together these used 91 vCPU-minutes."]}}